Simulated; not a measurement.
{"formula": "Li2HfAl9", "space_group": "P4/mmm", "property": "plasma frequency and Fermi velocity", "method": {"name": "r²SCAN", "program": "The DFT code and BoltzTraP2 26.3.1", "known_error": "In our tests on 28 metals, its plasma frequencies missed the measured ones by 13% in the median and were mostly too high, most of all in the magnets Fe and FeSn, at 1.7 and 2.6 times the measured."}, "notes": ["BoltzTraP2 interpolated the bands from 1734 irreducible k-points. The sums over the Fermi surface are at 300 K, without spin–orbit coupling. The plasma frequency is Drude's, unscreened. All electrons are taken to have one mean free path λ, which isn't calculated. Correlations that make electrons heavier are left out."], "structure": {"cell": {"a": 4.004, "c": 12.153}, "sites": [["Li", "2g", 0, 0, 0.3366], ["Hf", "1a", 0, 0, 0], ["Al", "1c", 0.5, 0.5, 0], ["Al", "2e", 0, 0.5, 0.5], ["Al", "2h", 0.5, 0.5, 0.3351], ["Al", "4i", 0, 0.5, 0.1731]], "relaxed_in": "r²SCAN", "starting_structure": "a calculated one from the Alexandria database"}, "values": {"plasma_frequency_eV": 5.55, "rms_fermi_velocity_1e5_m_per_s": 8.1, "resistivity_times_mean_free_path_1e-16_ohm_m2": 13.9, "lowest_plasma_frequency_eV": 4.61, "highest_plasma_frequency_eV": 5.97, "resistivity_times_mean_free_path_along_best_axis_1e-16_ohm_m2": 12.1, "resistivity_times_mean_free_path_along_worst_axis_1e-16_ohm_m2": 19.7}, "ground_state": {"method": "r²SCAN", "program": "dft", "energy_above_hull_meV_per_atom": 4, "magnetic_order": "none"}, "notes_on_the_results": {"notes": ["The plasma frequency is 5.97 eV in the ab plane and 4.61 along c, with a root mean square of 5.55. On their own k-mesh, these sums have 0.29 states per eV and atom at the Fermi level.", "The resistivity times λ is 12.1 × 10⁻¹⁶ Ω m² in the ab plane and 19.7 along c, with a harmonic mean of 13.9."]}, "run_times": {"this_property": ["r²SCAN single point with band energies (12 atoms, 256 k-points, bands at 50 k-points): 20 s on 4 vCPUs (Intel Xeon).", "r²SCAN single point with band energies, 8 runs (12 atoms, 256 k-points): from 8 s (bands at 115 k-points) to 23 s (bands at 320 k-points) on 16 vCPUs (Intel Xeon), summing to 1.9 min.", "BoltzTraP2, band interpolation and Boltzmann transport, 5 runs (12 atoms): from 12 s (8 bands, 50 irreducible k-points) to 36 s (8 bands, 1,734 irreducible k-points) on 4 vCPUs (Intel Xeon), summing to 1.8 min.", "Together these used 39 vCPU-minutes."]}}